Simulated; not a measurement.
{"film": "amorphous Ga–Zn oxide (Ga:Zn = 2:1)", "defect": "one H in an oxygen vacancy", "method": "Plane-wave PAW DFT in VASP 6.6.1, with the potentials In_d, Ga_d_GW, Zn, O and H, at 450 eV, in a periodic amorphous cell of about 72 metal atoms, made self-consistent at the one k-point (¼, ¼, ¼). Each run begins with a rough one in PBEsol, which in a charged cell gives a BRMIX warning, as it starts from neutral atoms. Every run is a single point at a structure that r²SCAN relaxed in our DFT code, in a cell that a learned potential had quenched. A defect's structure is a minimum from a search about one site. It needn't be the lowest there, nor its charge the stable one. The cell has one defect for about 100 O, and a uniform background cancels any charge. Its O are matched to the perfect film's by the least movement, which also names any vacant site, and a distance from the defect is from the nearest of that site and its H. r²SCAN and LAK are meta-GGAs, and HSE06 is a screened hybrid. A shift is a core electron's binding energy, as XPS sees it, less its element's mean in the perfect cell. An initial-state shift has no hole, and is that of the depth of r²SCAN's 1s level, for the metals too. A shift with the hole comes from the cost in total energy of taking an electron from one atom's O 1s, In 3d, Ga 2p or Zn 2p shell and out of the cell, while the valence electrons relax, without spin, and the atoms and the other core electrons are held. That cost less the 1s level's depth is set against its mean over eight O, or two atoms of that metal, drawn at random from the perfect cell, and the difference is added to the initial-state shift. A defect's cell is aligned with the perfect one on the levels of the half of the atoms that lie furthest from the defect. The atoms described are any hydroxyl's O, the nearest metal to any H on metal and, where electrons are trapped, the nearby metal or pair of metals whose spheres gain most s electrons in r²SCAN. Beside an H, those must also match the metals that hold the electrons in our DFT code. If that leaves no O or no metal, the most changed one is added, which is that within 4 Å whose 1s level the defect moves most, up or down. In, Ga and Zn count as bonded to O within 2.65, 2.35 and 2.5 Å, and to H within 2.45, 2.2 and 2.25, and H to O within 1.3.", "film's_making": "The film is modelled by 8 cubic, periodic and stoichiometric cells of 168 atoms, with no surface and no hydrogen of their own. A learned potential cooled each from a melt, at 10 K/ps from 1,900 to 700 K, at no pressure. r²SCAN relaxed the cells to zero pressure, though a cube keeps a shear stress of about 1 GPa, and aged them: it put a vacancy (neutral, and +2) or a proton at each O, or a hydride beside each metal atom, relaxed, undid that and relaxed again, and kept any form that was over 0.04 eV lower with no O–O or metal–metal bond. A wider search can still find lower ones. A sputtered or ALD film isn't made so, and its structure may differ.", "known_errors": "An initial-state shift can have the wrong sign beside a defect: in our first 450 or so defects, r²SCAN's hole added 0.4 to 1.0 eV at a hydroxyl, and took 0.3 to 1.0 eV from a metal with trapped electrons, 0.2 ± 0.1 from a hydride's metal and 0.1 ± 0.2 from an O beside a vacancy. Beside a charged defect that was alone, with no free carriers, the shifts would be roughly 0.2 eV higher for each positive charge and lower for each negative one, which can be 100% of them, and that isn't added. The few drawn atoms leave the zero of the shifts with a hole unsure by about 0.04 eV, or 8% of a shift of 0.5 eV. In five defects' cells, a cutoff of 600 eV or four k-points moved r²SCAN's shifts by at most 0.01 eV, or 2% of their mean size. Between gases, such shifts were within about 5% of those of PySCF with all electrons, though each metal had only two or three gases. No larger cell was tried, and no second code has repeated a film.", "lab_check": "Against hydroxyls' measured O 1s shifts in eight crystalline hydroxides and oxyhydroxides, r²SCAN's were 14% (0.16 eV) off on average, mostly too small, which passes our bar of 25%. LAK's and HSE06's were 12% off. In amorphous InGaZnO₄, ZnGa₂O₄ and ZnAl₂O₄, seven separations of O 1s from a metal's line, less the same in that metal's own oxide, were 92% (0.23 eV) off in r²SCAN, which misses that bar, though the sources themselves scatter by 0.1 to 0.3 eV. The shifts of metal–metal bonds in GaSe and InSe had the right sign and were 33% too small, but are too few for a test. No shift at a vacancy or a hydride was checked.", "series": "XPS shifts: single H atoms in oxygen vacancies in amorphous Ga–Zn oxide (Ga:Zn = 2:1)", "cell": {"name": "cell 5, site 118", "atoms_with_no_defect": "Ga48 Zn24 O96", "side_Å": 12.79, "film's_density_g/cm³": 5.08}, "charge": "−1", "hydrogen_is": "H on metal", "metals_about_the_vacant_site_in_the_perfect_film": "Ga2Zn2", "atoms_within_4_Å_of_the_defect_or_described_below,_by_their_numbers_in_this_cell,_xyz_in_Å": "the vacant site: 0.85 -1.22 1.36; H 167: 0.00 0.00 0.00; Ga 33: 0.29 -1.41 2.78; Zn 54: 1.58 0.24 1.24; Ga 29: -0.83 -1.43 0.36; Ga 1: 1.01 -0.62 -1.74; O 133: -0.91 2.21 0.43; O 108: 2.38 -0.30 -0.49; O 109: 0.11 -2.13 -1.20; O 144: -2.35 -0.57 -0.51; O 96: -1.48 -0.82 2.14; O 119: -0.18 0.60 -2.58; Ga 47: -1.85 0.61 -1.82; Zn 53: 3.14 -1.92 0.10; Zn 71: 1.68 -3.80 2.19; O 83: -0.02 -3.29 3.29; O 118: 2.36 -3.62 0.35; O 156: 3.15 0.23 2.71; O 153: -1.41 -3.22 0.93; O 99: 0.52 -0.52 4.41; O 147: 2.81 -2.70 3.41; O 106: 1.12 1.85 2.47; Ga 5: -0.72 3.30 -1.03; Ga 19: 4.02 -1.40 2.92; Ga 6: -0.51 2.88 2.09; O 158: -2.28 2.44 -1.69; O 146: 4.68 -1.63 1.21; Ga 3: 2.20 1.30 4.00; Zn 60: -2.88 2.62 0.46; Ga 9: -3.21 -0.31 2.22; O 152: 2.18 -1.04 -3.13", "about_this_form": ["A wider search in r²SCAN has since found a lower form at this site and charge.", "Its H is bonded as at charge +1, and metals nearby trap the two further electrons. Except in Ga-rich films with no In, such forms nearly always lie over their site's form at +1 in HSE06, even with the Fermi level at the conduction edge."], "atoms": [{"line": "O 1s of atom 156", "is": "the most changed O within 4 Å", "neighbours_(and_how_many_O_each_metal_has)": "Ga at 1.86 Å (4 O), Ga at 1.92 Å (5 O), Zn at 1.97 Å (5 O), Zn at 2.16 Å (3 O)", "from_the_defect_Å": 3.04, "in_the_perfect_film": "Ga at 1.84 Å (4 O), Ga at 1.90 Å (5 O), Zn at 1.93 Å (5 O), Zn at 2.47 Å (6 O)", "moved_from_there_Å": 0.04, "initial-state_shift_in_r²SCAN_eV": -0.02, "of_which_the_change_from_the_perfect_film_eV": 0.36, "shift_with_the_hole_eV": {"r²SCAN": -0.19, "LAK": -0.22, "HSE06": -0.22}}, {"line": "Ga 2p of atom 29", "is": "the nearest metal to an H on metal", "neighbours": "O at 1.95, 1.95, 1.96 and 1.99 Å; H at 1.69 Å; nearest metal Ga at 2.67 Å", "from_the_defect_Å": 1.69, "in_the_perfect_film": "O at 1.89, 1.91, 1.92, 1.95 and 2.07 Å; nearest metal Ga at 2.72 Å", "moved_from_there_Å": 0.23, "initial-state_shift_in_r²SCAN_eV": -0.06, "of_which_the_change_from_the_perfect_film_eV": -0.14, "shift_with_the_hole_eV": {"r²SCAN": -0.47, "LAK": -0.44, "HSE06": -0.48}}, {"line": "Ga 2p of atom 33", "is": "a metal with a share of the trapped electrons", "neighbours": "O at 1.87, 1.97 and 1.98 Å; nearest metal Zn at 2.60 Å", "from_the_defect_Å": 1.54, "in_the_perfect_film": "O at 1.80, 1.85, 1.86 and 1.88 Å; nearest metal Ga at 2.72 Å", "moved_from_there_Å": 0.35, "s_electrons_gained_in_r²SCAN": 0.16, "initial-state_shift_in_r²SCAN_eV": -0.35, "of_which_the_change_from_the_perfect_film_eV": -0.25, "shift_with_the_hole_eV": {"r²SCAN": -0.92, "LAK": -0.91, "HSE06": -0.97}}, {"line": "Zn 2p of atom 54", "is": "a metal with a share of the trapped electrons", "neighbours": "O at 1.98, 2.08 and 2.16 Å; H at 2.02 Å; nearest metal Ga at 2.60 Å", "from_the_defect_Å": 1.64, "in_the_perfect_film": "O at 1.96, 2.08, 2.14, 2.17, 2.20 and 2.47 Å; nearest metal Zn at 2.91 Å", "moved_from_there_Å": 0.66, "s_electrons_gained_in_r²SCAN": 0.06, "initial-state_shift_in_r²SCAN_eV": 0.38, "of_which_the_change_from_the_perfect_film_eV": 0.77, "shift_with_the_hole_eV": {"r²SCAN": -0.21, "LAK": -0.22, "HSE06": -0.27}}], "other_atoms_within_4_Å": {"columns": "the atom (and its neighbours), its distance from the defect in Å, its initial-state shift in r²SCAN, and the change in that from the perfect film, in eV", "rows": ["Ga 1 (4 O and 1 H, was 4 O) 2.10 -0.41 -0.03", "O 133 (Ga2Zn) 2.43 -0.57 -0.16", "O 108 (GaZn2) 2.45 -0.45 0.17", "O 109 (Ga2Zn) 2.45 -0.67 -0.31", "O 144 (Ga3) 2.47 0.30 -0.23", "O 96 (Ga3) 2.49 -0.53 -0.15", "O 119 (Ga2Zn) 2.65 0.10 -0.20", "Ga 47 (4 O) 2.66 -0.07 -0.07", "Zn 53 (3 O, was 4 O) 2.70 0.40 0.45", "Zn 71 (4 O) 2.83 0.07 0.11", "O 83 (Ga3Zn) 2.96 0.01 -0.21", "O 118 (GaZn2) 3.01 -0.14 0.19", "O 153 (Ga3) 3.05 -0.19 -0.20", "O 99 (Ga2Zn) 3.14 -0.10 -0.30", "O 147 (Ga2Zn) 3.20 0.06 0.00", "O 106 (Ga3Zn) 3.27 0.05 0.27", "Ga 5 (4 O) 3.53 -0.10 -0.02", "Ga 19 (4 O) 3.54 -0.17 0.20", "Ga 6 (5 O) 3.60 -0.44 -0.20", "O 158 (Ga2Zn2, was Ga2Zn) 3.75 -0.04 -0.28", "O 146 (GaZn2) 3.86 -0.20 0.19", "Ga 3 (5 O) 3.89 0.01 0.24", "Zn 60 (5 O, was 4 O) 3.92 -0.02 -0.27", "Ga 9 (4 O) 3.92 0.25 -0.06", "O 152 (Ga2Zn) 3.96 -0.19 -0.07"]}, "initial-state_shifts_in_r²SCAN_of_the_cell's_95_O": {"mean_change_from_the_perfect_film_of_the_16_within_4_Å_eV": -0.06, "greatest_eV": {"here": 0.91, "at_the_same_sites_in_the_perfect_film": 0.9}, "number_over_+0.8_eV": {"here": 1, "at_the_same_sites_in_the_perfect_film": 1}}, "rough_addition_to_the_shifts_beside_the_defect_if_it_were_alone,_with_no_background_or_free_carriers,_as_a_point_charge_in_the_film's_calculated_static_permittivity_eV": -0.25, "mean_seconds_for_one_hole_on_16_vCPUs,_with_the_last_two_starting_from_r²SCAN's_orbitals": {"the start in PBEsol": 282, "r²SCAN": 308, "LAK": 338, "HSE06": 2800}, "run_times": ["r²SCAN ground state, with core levels and field gradients, in VASP, 2 runs (168 atoms): 681 to 780 s each on 16 vCPUs (AMD EPYC).", "single points with a core hole in r²SCAN, then LAK, then HSE06, in VASP, 4 runs (168 atoms): 2,544 to 4,413 s each on 16 vCPUs (AMD EPYC).", "LAK ground state, with core levels and field gradients, in VASP (168 atoms): 538 s on 16 vCPUs (Intel Xeon).", "HSE06 ground state, with core levels and field gradients, in VASP (168 atoms): 2,823 s on 16 vCPUs (AMD EPYC)."]}